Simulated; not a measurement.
{"formula": "NiO", "space_group": "Fm-3m", "property": "band gap", "method": {"name": "HSE06, without phonons or spin–orbit coupling", "program": "dft", "known_error": "In our tests on 44 magnetic insulators of 3d metals, HSE06 missed the measured gap, mostly an edge of absorption, by 0.7 eV on average, and was usually too wide."}, "notes": ["Whether the gap is direct is judged in the zone of the magnetic cell, which is twice as large as the crystal's primitive cell and folds its bands.", "Excitations within a partly filled d shell can absorb light far below this gap.", "The remaining notes are on the crystal's structure and ground state.", "r²SCAN+U can choose the wrong magnetic order, or give one to a crystal that really has none."], "caution": "The crystal's structure or ground state is in some doubt; see the notes after the results.", "structure": {"cell": {"a": 4.183}, "sites": [["Ni", "4a", 0, 0, 0], ["O", "4b", 0.5, 0.5, 0.5]], "relaxed_in": "r²SCAN+U (U = 2.4 eV on Ni)", "starting_structure": "a measured one from the Crystallography Open Database"}, "values": {"band_gap_eV": 4.47, "gap_type": "indirect", "least_direct_gap_eV": 4.99, "sizes_of_the_largest_moments_within_atomic_spheres_μB": {"Ni": 1.68}}, "measured": ["The measured band gap is 4 eV, at an unstated temperature, by x-ray emission and absorption, on a powder, taken here to be of the form with space group Fm-3m (Kurmaev et al., Physical Review B, 2008).", "Another published value of the band gap is 4.3 eV, at an unstated temperature, by photoemission and inverse photoemission, taken here to be of the form with space group Fm-3m (quoted by Haupricht et al., arXiv:1210.6675, 2012).", "The measured optical gap is 3.8 eV, at an unstated temperature, by optical reflectance, taken here to be of the form with space group Fm-3m (quoted by Aytan et al., arXiv:1710.06386, 2017).", "A measured gap includes the effects of vibrations and of spin–orbit coupling, which usually narrow it, and an optical one is lower again by the exciton's binding. Where the gap is indirect, a value that isn't said to be direct or indirect may be the lowest direct gap.", "A measured optical gap includes the effect of vibrations, which usually narrow it, by as much as 1 eV in the widest gaps. The exciton's binding lowers it too, and only some calculations include that. It can lie above a calculated one where the gap is indirect or forbidden, or where it is read from a Tauc plot, which depends on the kind of transition that is assumed.", "Measured: band gap 4.0 eV (rocksalt (cubic)).", "Measured on NiO (R-3m): band gap 4.0 eV (powder, O K-edge x-ray emission and absorption).", "Measured: band gap 3.7 eV (rock salt).", "Measured: band gap 3.6 eV (direct).", "Measured on NiO (R-3m): band gap 3.5 eV (4 K, optical reflectivity).", "Measured: ordered moment 2.2 μB (for Ni, 300 K, magnetic X-ray scattering).", "Measured: ordered moment 1.9 μB (rhombohedrally distorted rocksalt, antiferromagnetic, for Ni, 7.7 K, neutron powder diffraction).", "Measured: ordered moment 1.93 μB (for Ni)."], "ground_state": {"method": "r²SCAN+U", "program": "dft", "energy_above_hull_meV_per_atom": 0, "band_gap_eV": 3.44, "magnetic_order": "antiferromagnetic"}, "notes_on_the_results": {"notes": ["The remaining notes are on the crystal's structure and ground state.", "The lowest calculated mixture of competing phases rests on the fitted energy of Ni, with which that metal's compounds are usually off by 0.1 eV for each of its atoms, and seldom by over 0.3. Alloys and other metal-rich compounds of Ni are left out in r²SCAN+U, and one of them might lower the mixture."]}, "run_times": {"this_property": ["HSE06 single point with band energies (4 atoms, 196 k-points, bands at 4 k-points, spin-polarised): 20 s on 16 vCPUs (Intel Xeon)."]}}